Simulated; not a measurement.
{"formula": "TlPbI3", "space_group": "Cmcm", "property": "spin–orbit splittings at the band edges", "method": {"name": "r²SCAN with spin–orbit coupling", "program": "dft", "known_error": "In our tests on 11 semiconductors with no atom heavier than tellurium, r²SCAN's split-off energies were typically 5% under the measured ones (in Carrier and Wei, arXiv:cond-mat/0403409), while its gaps are usually too narrow, and its spin splittings have had only one test against measurement (Sakano et al., arXiv:1205.3005)."}, "notes": ["The bands, and so the gap, were made self-consistent with spin–orbit coupling, with no atom moved.", "The crystal has an inversion, which with time reversal keeps every level twofold, so no band's spins are split.", "Coordinates of k are in the reciprocal axes of the conventional cell.", "The remaining notes are on the crystal's structure and ground state.", "Without spin–orbit coupling, the gap in r²SCAN+rVV10 of a halide of Tl or Pb is typically about 10% too narrow.", "With spin–orbit coupling a gap in r²SCAN+rVV10 is usually too narrow, so it needn't be nearer the real one than the gap without."], "structure": {"cell": {"a": 4.617, "b": 14.915, "c": 11.796}, "sites": [["Tl", "4c", 0, 0.2473, 0.25], ["Pb", "4a", 0, 0, 0], ["I", "4c", 0, 0.919, 0.25], ["I", "8f", 0, 0.356, 0.5583]], "relaxed_in": "r²SCAN+rVV10", "starting_structure": "a measured one from the Crystallography Open Database"}, "values": {"r²SCAN_gap_without_the_coupling_eV": 2.48, "r²SCAN_gap_with_the_coupling_eV": 1.67, "valence_top_at": "zone-boundary point k = (0, 1, 0)", "conduction_bottom_at": "zone-boundary point k = (0, 1, 0)", "valence_spin_splitting_meV": 0, "valence_spin_splitting_coefficient_α_eV_Å": 0, "conduction_spin_splitting_meV": 0, "conduction_spin_splitting_coefficient_α_eV_Å": 0}, "measured": ["Measured: band gap 2.25 eV (single crystal).", "Measured: band gap 2.3 eV (indirect)."], "ground_state": {"method": "r²SCAN+rVV10", "program": "dft", "energy_above_hull_meV_per_atom": 0, "magnetic_order": "none"}, "notes_on_the_results": {"notes": ["Without the coupling, the conduction edge at the zone-boundary point k = (0, 1, 0) has three levels within 903 meV. With it, the second pair of levels there lies 666 meV higher than the first, and the third 1.37 eV higher. The closest fit to one threefold level has a split-off energy of 809 meV. That doesn't count as a value, since levels so far apart may be unrelated, and fit by chance.", "Without the coupling, the valence edge isn't a threefold level that lies clear of the other bands, so it gets no split-off energy.", "The remaining notes are on the crystal's structure and ground state.", "An estimate puts this formula's other structure higher. It rests on a stored DFT result in the DFT code's r²SCAN, shifted by a fit to the scale of the DFT code's r²SCAN+rVV10. Only the shift depends on a structure that a learned potential relaxed."]}, "run_times": {"this_property": ["r²SCAN single point, 2 runs (10 atoms): 16 s (24 k-points) and 33 s (96 k-points) on 4 vCPUs (AMD EPYC).", "r²SCAN single point with band energies, 2 runs (10 atoms, 24 k-points): 17 s (bands at 4 k-points) and 40 s (bands at 49 k-points) on 4 vCPUs (AMD EPYC).", "r²SCAN+SOC single point with band energies (10 atoms, 24 k-points, with a search for the band edges over many further k-points): 12 s on 16 vCPUs (AMD EPYC).", "Together these used 10 vCPU-minutes."]}}